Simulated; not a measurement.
{"formula": "ZnSiSb2", "space_group": "I-42d", "property": "Seebeck coefficient against doping and temperature", "of": {"carriers": "holes"}, "method": {"name": "Boltzmann equation at a constant relaxation time, on r²SCAN's bands with spin–orbit coupling and without rVV10", "program": "The DFT code and BoltzTraP2 26.3.1", "known_error": "In our tests on 18 doped crystals with gaps under 1 eV in r²SCAN, it missed 76 measured coefficients by 24 μV/K in the median, and nine in ten by under 100."}, "notes": ["BoltzTraP2 interpolated the bands from 426 k-points that symmetry leaves distinct, and misses further points near the edges by about 2 meV.", "Each mass is that of one parabolic band with as many holes and the same conductivity or Seebeck coefficient. Those are of the holes alone, and count the undoped crystal's own among them.", "The values without an axis are for grains of all orientations side by side.", "While one sign of carrier conducts, the coefficient depends on how the relaxation time changes with energy, and not on its length. The second set of values has scattering in proportion to the density of states, which in doped crystals missed measurements by more, nearly always falling short, and sometimes had the wrong sign.", "Doping only moves the Fermi level in the static crystal's bands, which is crude at 10²¹ per cm³. Phonon drag and polarons are left out, and whether the crystal can be so doped or so heated isn't calculated.", "The remaining notes are on the crystal's structure and ground state.", "Without spin–orbit coupling, a narrow gap in r²SCAN+rVV10 of a compound of Sb, Te, Hg or Tl can be too wide as well as too narrow.", "With spin–orbit coupling a gap in r²SCAN+rVV10 is usually too narrow, so it needn't be nearer the real one than the gap without."], "caution": "Some of these results are doubtful; see the notes after them.", "values": {"net_doping_per_cm3": [1e+18, 1e+19, 1e+20, 1e+21], "seebeck_coefficient_microvolt_per_K": {"300 K": [360, 190, 70, null], "600 K": [480, 293, 134, null], "900 K": [159, 350, 189, 82]}, "seebeck_coefficient_with_scattering_by_density_of_states_microvolt_per_K": {"300 K": [246, 104, 29, null], "600 K": [379, 198, 65, null], "900 K": [321, 260, 102, 19]}, "seebeck_coefficient_by_axis_microvolt_per_K": {"a": {"300 K": [372, 195, 69, null], "600 K": [483, 294, 133, null], "900 K": [164, 350, 188, 82]}, "c": {"300 K": [339, 182, 72, null], "600 K": [475, 290, 136, null], "900 K": [149, 349, 190, 83]}}, "conductivity_over_relaxation_time_1e18_per_ohm_m_s": {"300 K": [0.11, 0.99, 8.5, null], "600 K": [0.092, 0.9, 8.1, null], "900 K": [0.19, 0.83, 7.5, 57]}, "conductivity_over_relaxation_time_by_axis_1e18_per_ohm_m_s": {"a": {"300 K": [0.099, 0.97, 8.4, null], "600 K": [0.09, 0.89, 8.0, null], "900 K": [0.18, 0.82, 7.4, 56]}, "c": {"300 K": [0.12, 1.0, 8.7, null], "600 K": [0.096, 0.93, 8.3, null], "900 K": [0.19, 0.86, 7.8, 59]}}, "undoped_seebeck_coefficient_microvolt_per_K": {"600 K": -96, "900 K": -83}, "undoped_seebeck_coefficient_with_scattering_by_density_of_states_microvolt_per_K": {"600 K": 337, "900 K": 241}, "undoped_seebeck_coefficient_by_axis_microvolt_per_K": {"a": {"600 K": -87, "900 K": -77}, "c": {"600 K": -112, "900 K": -94}}, "undoped_conductivity_over_relaxation_time_1e18_per_ohm_m_s": {"600 K": 0.0091, "900 K": 0.17}, "undoped_conductivity_over_relaxation_time_by_axis_1e18_per_ohm_m_s": {"a": {"600 K": 0.0088, "900 K": 0.16}, "c": {"600 K": 0.0096, "900 K": 0.18}}, "undoped_carriers_of_each_sign_per_cm3": {"600 K": 4.7e+16, "900 K": 9.9e+17}, "fermi_level_below_the_valence_band_top_eV": {"300 K": [-0.03, 0.04, 0.18, null], "600 K": [-0.14, -0.01, 0.16, null], "900 K": [-0.24, -0.09, 0.12, 0.49]}, "conductivity_mass_in_electron_masses": {"300 K": [0.26, 0.28, 0.33, null], "600 K": [0.31, 0.31, 0.35, null], "900 K": [0.34, 0.35, 0.37, 0.49]}, "seebeck_mass_in_electron_masses": {"300 K": [0.35, 0.41, 0.52, null], "600 K": [0.47, 0.48, 0.56, null], "900 K": [0.55, 0.56, 0.62, 0.96]}, "highest_power_factor_over_relaxation_time_1e10_W_per_m_K2_s": {"300 K": 4.8, "600 K": 19, "900 K": 39}, "doping_at_that_power_factor_per_cm3": {"300 K": 9e+20, "600 K": 1e+21, "900 K": 1e+21}, "seebeck_coefficient_at_that_power_factor_microvolt_per_K": {"300 K": 29, "600 K": 57, "900 K": 82}, "with_a_coefficient_of_at_least_100_microvolt_per_K": {"highest_power_factor_over_relaxation_time_1e10_W_per_m_K2_s": {"300 K": 4.4, "600 K": 16, "900 K": 37}, "doping_at_that_power_factor_per_cm3": {"300 K": 4e+19, "600 K": 2e+20, "900 K": 6e+20}, "seebeck_coefficient_at_that_power_factor_microvolt_per_K": {"300 K": 106, "600 K": 101, "900 K": 101}}, "gap_of_these_bands_eV": 0.66}, "structure": {"cell": {"a": 6.038, "c": 11.898}, "sites": [["Zn", "4a", 0, 0, 0], ["Si", "4b", 0, 0, 0.5], ["Sb", "8d", 0.2541, 0.25, 0.125]], "relaxed_in": "r²SCAN+rVV10", "starting_structure": "a calculated one from the Alexandria database"}, "ground_state": {"method": "r²SCAN+rVV10", "program": "dft", "energy_above_hull_meV_per_atom": 40, "magnetic_order": "none"}, "notes_on_the_results": {"notes": ["The undoped crystal's own electrons and holes change the coefficient by 10 μV/K or more up to 10¹⁹ per cm³ at 900 K, and the second set's often at heavier doping and lower temperature too. Those values hang on the gap, and on giving electrons and holes the same relaxation time. r²SCAN usually makes a gap too narrow. HSE06 gives these bands a gap of 1.02 eV.", "The bands have a gap of 0.66 eV, against a gap of 0.85 eV without spin–orbit coupling.", "Within 0.3 eV of their top, the valence bands have maxima at Γ (one valley) and at Γ (one valley, 0.05 eV lower).", "The undoped values hang on the gap, and the coefficient above all on the assumption that electrons and holes have the same relaxation time. At 600 and 900 K the two sets disagree even in its sign, so the bands alone don't settle it. At 600 K they hold only for a perfect crystal, since a real one's defects can outnumber so few carriers. At 300 K the gap is too wide for the sums to give them.", "A null Seebeck coefficient at one doping is where the Fermi level would lie over 0.5 eV beyond the gap, which wasn't calculated.", "The highest power factor is sought among the dopings of 10¹⁷ to 10²¹ per cm³ that give the coefficient the carriers' own sign, and leave the Fermi level within 0.5 eV of the gap. At 300, 600 and 900 K it is still rising at one of those limits. At 300, 600 and 900 K its coefficient is under 100 μV/K in size, so the carriers' own conduction of heat would leave a poor thermoelectric."]}, "run_times": {"this_property": ["r²SCAN single point, 2 runs (8 atoms): 7 s (75 k-points) and 12 s (200 k-points) on 4 vCPUs (AMD EPYC).", "r²SCAN single point with band energies, 2 runs (8 atoms, 5×5×5 k-mesh): 12 s (bands at 24 k-points) and 17 s (bands at 70 k-points) on 4 vCPUs (AMD EPYC).", "r²SCAN+SOC single point with band energies, 4 runs (8 atoms, 5×5×5 k-mesh): from 13 s (bands at 27 k-points) to 42 s (bands at 184 k-points) on 16 vCPUs (AMD EPYC), summing to 1.9 min.", "BoltzTraP2, band interpolation and Boltzmann transport (8 atoms, 18 bands, 426 irreducible k-points): 14 s on 4 vCPUs (AMD EPYC).", "BoltzTraP2, band interpolation and search for valleys (8 atoms, 18 bands, 426 irreducible k-points): 14 s on 4 vCPUs (AMD EPYC).", "Together these used 35 vCPU-minutes."]}}